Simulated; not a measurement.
{"material": "LuCd3", "space_group": "Cmcm (63)", "method": "Plane-wave PAW DFT in our DFT code, on a perfect, fully ordered crystal, which may really be disordered, or stable only at another pressure or temperature. The main method, r²SCAN, relaxed it at 0 K within its space group, and searched its primitive cell for a lower electronic or magnetic state. Its Fermi surface is in r²SCAN, PBEsol, LAK (the meta-GGA of Lebeda, Aschebrock and Kümmel), HSE06 and r²SCAN with spin–orbit coupling, all from that structure and any moments, with no further search. Spin–orbit coupling is left out unless it's named. The interpolated bands were cut into sheets at a row of energies, for a thermal mean at 295 K, and Chambers's formula was summed over the electrons' semiclassical orbits on them, without magnetic breakdown. Except in any section on phonons, the scattering isn't calculated. Every state is assumed to have either the same mean free path λ or the same relaxation time, whose size then cancels from the weak-field Hall coefficient. In r²SCAN with spin–orbit coupling the sheets are the program's coarser ones, since the run with the usual ones failed. The Hall tensors for assumed scattering in r²SCAN with spin–orbit coupling, at 295 K, and any bands' parts of them, come instead from further runs, in which our own code summed the weak-field limit of Chambers's formula over the sheets' triangles, with no orbits. Those sheets were cut at the usual accuracy, though in r²SCAN with spin–orbit coupling without the program's optional refinement.", "definitions": "The Hall tensor R is that of E = (R B) × J, and is negative for electrons. Its mean is a third of its trace. The Hall density is 1/|eR|, from that mean, and counts the carriers only for a single round pocket. ρλ is the resistivity times an equal path, and its mean is that of the mean conductivity. The Hall mobility is the size of the mean R over the mean resistivity, so in an anisotropic metal it mixes directions. It's left out where the anisotropy is extreme, or puts it above the mobility for every choice of axes. The ballistic conductance is per area of the named plane. x lies along a, y in the plane of a and b, and z at right angles to both.", "tests": "Our tests, as shares of a Hall tensor's largest component (or of 0.5e-10 m³/C, if that is more), for assumed scattering: in the main method, finer meshes and sheets moved about 4,000 metals' tensors at 0 K by a median 0.3%, about one in 100 by over 10%, and the worst by 56%. Our own sum over the triangles stands in for the orbits where the usual sheets failed, where ρλ differs over tenfold between directions, or where the tensors at 0 and 295 K lie very far apart. In PBEsol, VASP with BoltzTraP2 repeated 131 cells of up to 8 atoms within a median 2.5% for equal paths and 5% for equal times, though a tenth were over about 20% off, and the worst 73%. The finer settings moved the mean transverse magnetoresistance at 100 T nm by a median 0.3% of itself and up to 20%, where it's over 0.001%. HSE06's k-mesh is twice as coarse as the others', and neither it nor the phonons' meshes were tested.", "lab_check": "Our Hall coefficients missed their lab check, which was fixed beforehand for equal paths. In 15 nonmagnetic compounds at room temperature, two of them silicides and none an aluminide, the main method's differed from the measured ones by a median 59%, with one sign wrong, and 5 of 14 elements' signs were wrong too. For equal times the compounds' differed by 57%, with no sign wrong. With the phonons' own scattering they differed by 39%, with no sign wrong, in the 14 that gave a value. Most of the measurements are of films or were read off figures, and three doubtful ones were left out. Other studies of three of our worst misses, which we looked for only afterwards, differ from those used by up to tenfold and lie nearer to ours, so these figures may overstate our errors up to twofold.", "series": ["The Cd–Lu system: Hall coefficients"], "doubts": ["Some of these results are doubtful; see the notes after them."], "with_the_phonons'_scattering": "Its phonons weren't calculated, so its stability is unchecked too.", "Hall_coefficient_at_295_K_for_assumed_scattering_1e-10_m3_C": {"r²SCAN": {"equal_mean_free_paths": {"field along a": -0.843, "field along b": 0.31, "field along c": 1.78, "mean": 0.415}, "equal_relaxation_times": {"field along a": -1.2, "field along b": -0.547, "field along c": -0.159, "mean": -0.635}}, "PBEsol": {"equal_mean_free_paths": {"field along a": -0.817, "field along b": 0.39, "field along c": 2.1, "mean": 0.557}, "equal_relaxation_times": {"field along a": -1.4, "field along b": -0.473, "field along c": -0.099, "mean": -0.657}}, "LAK": {"equal_mean_free_paths": {"field along a": -0.849, "field along b": 0.456, "field along c": 1.49, "mean": 0.366}, "equal_relaxation_times": {"field along a": -1.1, "field along b": -0.423, "field along c": -0.267, "mean": -0.595}}, "HSE06": {"equal_mean_free_paths": {"field along a": -0.817, "field along b": 0.295, "field along c": 0.119, "mean": -0.134}, "equal_relaxation_times": {"field along a": -1.09, "field along b": -0.331, "field along c": -0.749, "mean": -0.722}}, "r²SCAN with spin–orbit coupling": {"equal_mean_free_paths": {"field along a": -0.84, "field along b": 0.288, "field along c": 1.55, "mean": 0.332}, "equal_relaxation_times": {"field along a": -1.18, "field along b": -0.55, "field along c": -0.192, "mean": -0.64}}}, "its_mean_for_equal_paths": {"sign": "The methods disagree on its sign.", "range_across_methods_1e-10_m3_C": 0.691, "as_percent_of_their_mean_size": 190.0, "equal_times_give_the_opposite_sign_in": ["r²SCAN", "PBEsol", "LAK", "r²SCAN with spin–orbit coupling"]}, "from_that_mean": {"HSE06": {"sign": "as of electrons", "Hall_density_1e22_per_cm3": 46.4, "Hall_density_per_atom": 10.4, "Hall_mobility_for_each_nm_of_path_cm2_V_s": 0.086}}, "by_band_in_r²SCAN_for_equal_paths": {"about": "The bands near the Fermi level, upwards in energy, but for those with next to no part. Two that a screw axis sticks together on a face of the zone count as one.", "bands": [{"percent_of_the_conductivity": 16.5, "part_of_the_mean_Hall_coefficient_1e-10_m3_C": 1.56}, {"percent_of_the_conductivity": 67.8, "part_of_the_mean_Hall_coefficient_1e-10_m3_C": 0.62}, {"percent_of_the_conductivity": 15.8, "part_of_the_mean_Hall_coefficient_1e-10_m3_C": -1.77}]}, "magnetoresistance": {"about": "The rise of the resistivity in a field, in % and to no finer than 0.001, for equal paths. It depends only on the field times the path. A mean is over fields and currents along x, y and z. These values have no lab check.", "transverse_mean": {"r²SCAN": {"100 T nm": 2.4, "1000 T nm": 51.0}, "PBEsol": {"100 T nm": 2.5, "1000 T nm": 52.0}, "LAK": {"100 T nm": 2.5, "1000 T nm": 51.0}, "HSE06": {"100 T nm": 2.6, "1000 T nm": 52.0}, "r²SCAN with spin–orbit coupling": {"100 T nm": 2.5, "1000 T nm": 51.0}}, "longitudinal_mean": {"r²SCAN": {"100 T nm": 0.95, "1000 T nm": 16.0}, "PBEsol": {"100 T nm": 1.0, "1000 T nm": 18.0}, "LAK": {"100 T nm": 0.93, "1000 T nm": 16.0}, "HSE06": {"100 T nm": 1.0, "1000 T nm": 17.0}, "r²SCAN with spin–orbit coupling": {"100 T nm": 0.86, "1000 T nm": 16.0}}, "in_r²SCAN_at_100_T_nm": {"field along x": {"current along x": 1.4, "current along y": 3.0, "current along z": 0.98}, "field along y": {"current along x": 5.0, "current along y": 1.0, "current along z": 0.8}, "field along z": {"current along x": 3.0, "current along y": 1.7, "current along z": 0.44}}}, "Fermi_surface": {"r²SCAN": {"rho_lambda_1e-16_ohm_m2": {"along a": 22.1, "along b": 16.8, "along c": 11.3, "mean": 15.5}, "mean_speed_1e5_m_s": 8.14, "ballistic_conductance_1e15_S_m2": {"(001)": 0.577, "(100)": 0.392, "(010)": 0.449, "(110)": 0.402, "(101)": 0.539, "(011)": 0.566, "(111)": 0.531}}, "PBEsol": {"rho_lambda_1e-16_ohm_m2": {"along a": 21.8, "along b": 16.8, "along c": 11.3, "mean": 15.5}, "mean_speed_1e5_m_s": 7.63, "ballistic_conductance_1e15_S_m2": {"(001)": 0.578, "(100)": 0.396, "(010)": 0.451, "(110)": 0.404, "(101)": 0.54, "(011)": 0.565, "(111)": 0.53}}, "LAK": {"rho_lambda_1e-16_ohm_m2": {"along a": 22.9, "along b": 17.0, "along c": 11.2, "mean": 15.6}, "mean_speed_1e5_m_s": 8.25, "ballistic_conductance_1e15_S_m2": {"(001)": 0.577, "(100)": 0.383, "(010)": 0.445, "(110)": 0.394, "(101)": 0.537, "(011)": 0.566, "(111)": 0.529}}, "HSE06": {"rho_lambda_1e-16_ohm_m2": {"along a": 22.5, "along b": 17.0, "along c": 11.3, "mean": 15.6}, "mean_speed_1e5_m_s": 9.16, "ballistic_conductance_1e15_S_m2": {"(001)": 0.575, "(100)": 0.388, "(010)": 0.446, "(110)": 0.396, "(101)": 0.538, "(011)": 0.564, "(111)": 0.529}}, "r²SCAN with spin–orbit coupling": {"rho_lambda_1e-16_ohm_m2": {"along a": 22.1, "along b": 16.9, "along c": 11.3, "mean": 15.6}, "mean_speed_1e5_m_s": 8.05, "ballistic_conductance_1e15_S_m2": {"(001)": 0.574, "(100)": 0.39, "(010)": 0.447, "(110)": 0.4, "(101)": 0.537, "(011)": 0.564, "(111)": 0.529}}}, "at_0_K": {"Hall_coefficient_1e-10_m3_C": {"r²SCAN": {"equal_mean_free_paths": {"field along a": -0.835, "field along b": 1.24, "field along c": 2.09, "mean": 0.83}, "equal_relaxation_times": {"field along a": -1.2, "field along b": -0.452, "field along c": -0.12, "mean": -0.589}}}, "largest_change_of_a_component_with_finer_meshes_and_sheets_in_r²SCAN": {"equal_mean_free_paths": {"1e-10_m3_C": 0.016, "percent_of_the_largest_component": 0.8}, "equal_relaxation_times": {"1e-10_m3_C": 0.004, "percent_of_the_largest_component": 0.4}}}, "copper_calculated_likewise": {"Hall_coefficient_at_295_K_1e-10_m3_C": {"with_the_phonons'_scattering": {"r²SCAN": -0.399, "PBEsol": -0.389, "RPBE": -0.477}, "equal_mean_free_paths": {"r²SCAN": -0.357, "PBEsol": -0.358, "LAK": -0.35, "HSE06": -0.375}, "equal_relaxation_times": {"r²SCAN": -0.452, "PBEsol": -0.453, "LAK": -0.444, "HSE06": -0.472}}, "transverse_magnetoresistance_at_100_T_nm_percent": {"r²SCAN": 0.027, "PBEsol": 0.027, "LAK": 0.027, "HSE06": 0.028}}, "structure_in_r²SCAN": {"conventional_cell": {"lengths_A": [7.1351, 10.5497, 4.7723], "angles_deg": [90.0, 90.0, 90.0]}, "primitive_vectors_A": [[3.5676, -5.2749, 0.0], [3.5676, 5.2749, 0.0], [0.0, 0.0, 4.7723]], "fractional_sites": [["Lu", 0.8709, 0.1291, 0.25], ["Lu", 0.1291, 0.8709, 0.75], ["Cd", 0.3217, 0.6783, 0.25], ["Cd", 0.6783, 0.3217, 0.75], ["Cd", 0.8111, 0.6168, 0.25], ["Cd", 0.1889, 0.3832, 0.75], ["Cd", 0.3832, 0.1889, 0.25], ["Cd", 0.6168, 0.8111, 0.75]]}, "notes_on_the_results": {"doubts": ["In HSE06 the program warned of a possible lower state, with a gap or unpaired spins, though true metals can get that warning too. None was searched for.", "The mean Hall coefficient's sign depends on the scattering: r²SCAN's for equal paths is the opposite of that for equal times, and so may be wrong.", "In r²SCAN its bands' parts of the mean Hall coefficient for equal paths nearly cancel, so unequal scattering could change even its sign."]}, "run_times": ["r²SCAN relaxation of the crystal, with a search for lower electronic states, in our DFT code (8 atoms): 115 s on 32 vCPUs (AMD EPYC).", "r²SCAN Fermi sheets at 295 K, with their orbits in a magnetic field, in our DFT code (8 atoms): 275 s on 16 vCPUs (AMD EPYC).", "r²SCAN Fermi sheets at 0 K, with their orbits in a magnetic field, in our DFT code, 2 runs (8 atoms): 34 to 90 s each on 16 vCPUs (AMD EPYC).", "PBEsol Fermi sheets at 295 K, with their orbits in a magnetic field, in our DFT code (8 atoms): 219 s on 16 vCPUs (Intel Xeon).", "LAK Fermi sheets at 295 K, with their orbits in a magnetic field, in our DFT code (8 atoms): 385 s on 16 vCPUs (Intel Xeon).", "HSE06 Fermi sheets at 295 K, with their orbits in a magnetic field, in our DFT code (8 atoms): 285 s on 16 vCPUs (AMD EPYC).", "r²SCAN with spin–orbit coupling Fermi sheets at 295 K, with their orbits in a magnetic field, in our DFT code, in which at least one calculation stopped for want of memory: 416 s on 16 vCPUs (AMD EPYC).", "r²SCAN with spin–orbit coupling Fermi sheets at 295 K, with their orbits in a magnetic field, in our DFT code (8 atoms): 89 s on 16 vCPUs (AMD EPYC).", "r²SCAN with spin–orbit coupling Fermi sheets at 295 K, for the sum over their triangles, in our DFT code (8 atoms): 117 s on 16 vCPUs (AMD EPYC)."]}